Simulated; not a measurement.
{"formula": "ZrAl3", "space_group": "I4/mmm", "property": "a structure, formation energy and energy above competing phases from up to four learned potentials", "method": {"name": "a look by learned potentials, starting from the crystal as relaxed in r²SCAN", "program": "UPET 0.3.1; MACE 0.3.16; ASE 3.30", "run_in": "the learned potential PET-MAD", "as_run": ["Learned potentials relaxed the crystal again, with its symmetry kept, so the structure and all values here come from their relaxations and not from DFT's. They give no moments and no gap. This is PET-MAD's structure."], "in_general": "Up to four learned potentials, and not DFT, relax the crystal, its elements and its likeliest competing phases: PET-MAD 1.6 and PET-OMATPES, which learned r²SCAN, and PET-OMat and MACE-MPA-0, which learned PBE. The first that suits it gives the values. None has dispersion or tells magnetic orders apart. For nine in ten dense, nonmagnetic crystals, volume was within 1% of r²SCAN's, and energy above competing phases within 25 meV per atom. ASE relaxes each structure, and our own scripts compare their energies. A gas is taken as a solid, with a fixed correction to r²SCAN's gas in the potentials that learned that functional."}, "notes": ["potential | learned from | space group | volume (Å³ per atom) | formation energy (eV per atom) | height above the lowest mixture (meV per atom) | height above the formula's lowest other listed structure (meV per atom)", "Fixed settings of the potentials' relaxations of a crystal and its competing phases, unless a run says otherwise: BFGS moves the atoms and the cell together, in steps of up to 0.15 Å, until the forces are under 0.003 eV/Å or ten energies in a row lie within 0.04 meV per atom. It stops after 300 steps, or fewer in a cell of over 20 atoms, and has then settled only if its energy moved by under 2 meV per atom in the last fifth of those steps."], "values": {"volume_in_a_learned_potential_at_its_own_relaxed_structure_in_Å³_per_atom": 17.3, "formation_energy_in_a_learned_potential_at_its_own_relaxed_structures_in_eV_per_atom": -0.514, "energy_above_competing_phases_in_a_learned_potential_at_its_own_relaxed_structures_in_meV_per_atom": -49}, "structure": {"cell": {"a": 4.001, "c": 17.23}, "sites": [["Zr", "4e", 0, 0, 0.1189], ["Al", "4c", 0, 0.5, 0], ["Al", "4d", 0, 0.5, 0.25], ["Al", "4e", 0, 0, 0.3746]], "relaxed_in": "r²SCAN", "starting_structure": "a measured one from the Crystallography Open Database"}, "notes_on_the_results": {"notes": ["Learned potentials relaxed the crystal again, with its symmetry kept, so the structure and all values here come from their relaxations and not from DFT's. They give no moments and no gap. This is PET-MAD's structure.", "Relaxed ZrAl₃: space group I4/mmm, 8 atoms in the primitive cell, 17.30 Å³ per atom, 4.13 g/cm³", "{\"group\": \"I4/mmm\", \"cell\": {\"a\": 4.012, \"c\": 17.19}, \"sites\": [[\"Zr\", \"4e\", 0, 0, 0.1182], [\"Al\", \"4c\", 0, 0.5, 0], [\"Al\", \"4d\", 0, 0.5, 0.25], [\"Al\", \"4e\", 0, 0, 0.3738]]}", "Neighbours: Zr has 12 Al (4 at 2.84, 4 at 2.86 and 4 at 3.03 Å) [cuboctahedron]. Al1 has 8 Al (4 at 2.84 and 4 at 2.95 Å) and 4 Zr at 2.86 Å [cuboctahedron]. Al2 has 8 Al (4 at 2.84 and 4 at 2.93 Å) and 4 Zr at 3.03 Å [cuboctahedron]. Al3 has 4 Zr at 2.84 Å and 8 Al (4 at 2.93 and 4 at 2.95 Å) [cuboctahedron].", "PET-MAD | r²SCAN | I4/mmm | 17.30 | −0.514 | −49 | −5", "PET-OMATPES | r²SCAN | I4/mmm | 17.19 | −0.523 | −70 | −14", "PET-OMat | PBE | I4/mmm | 17.45 | −0.475 | −73 | −5", "MACE-MPA-0 | PBE | I4/mmm | 17.19 | −0.476 | −75 | −5", "Each potential's energies are on its own scale. It relaxed the elements too, and the listed phases that were likeliest to compete: one compound of another formula and 2 other structures of this formula. In PET-MAD the energy above these competing phases is −49 meV per atom, which is the height above the mixture. The crystal lies within 5 meV per atom of the lowest other listed structure in that potential, which counts as a tie.", "In each potential, the lowest mixture is 75% ZrAl₂ (from the Materials Project, space group P6_3/mmc) and 25% elemental Al (space group Fm-3m), by atoms. In PET-MAD, the formula's lowest other listed structure is ZrAl₃ (from the Materials Project, space group I4/mmm). In PET-OMATPES, PET-OMat and MACE-MPA-0, it is ZrAl₃ (from the Materials Project, space group Pm-3m).", "Relaxing the crystal took 13 steps in PET-MAD, 11 steps in PET-OMATPES (from PET-MAD's result), 3 steps in PET-OMat and 5 steps in MACE-MPA-0."]}, "run_times": {"this_calculation": ["The learned potentials MACE-MPA-0, PET-MAD, PET-OMat and PET-OMATPES, relaxation in each, 8 runs: from 16 s (1 atom) to 30 s (8 atoms) on 4 vCPUs, summing to 3.2 min."]}}